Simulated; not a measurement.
{"formula": "Pd6PtGa2", "space_group": "Fmmm", "property": "Bader charges", "method": {"name": "r²SCAN, with Bader's analysis of the density", "program": "our DFT code", "known_error": "In our tests on over 100 crystals, our DFT code's and VASP's mean charges of an element differed by 0.01 e in the median, and by about 0.3 e at most, in perchlorates, where our DFT code's match a calculation with all the electrons."}, "notes": ["Sites are numbered by element in the order of the structure's list, and are given only where an element's atoms differ by 0.05 e or more.", "A Bader charge is not an oxidation state: in a salt it's usually smaller, and in an alloy it also counts how the atoms share the space.", "Our own script averages the atoms' charges, and gives any maximum of the density on a bond between two like atoms of a non-metal or metalloid to those atoms.", "Electrons between the atoms, as in an electride, count as an atom's unless the density has a maximum there.", "The values leave out spin–orbit coupling."], "structure": {"cell": {"a": 4.076, "b": 10.538, "c": 12.404}, "sites": [["Pd", "8h", 0, 0.3313, 0], ["Pd", "16m", 0, 0.1533, 0.1742], ["Pt", "4a", 0, 0, 0], ["Ga", "8i", 0, 0, 0.3486]], "relaxed_in": "r²SCAN", "starting_structure": "a calculated one from the Alexandria database"}, "values": {"mean_charges_e": {"Pd": -0.18, "Pt": -0.45, "Ga": 0.77}, "charges_of_unlike_sites_e": {"Pd1": -0.14, "Pd2": -0.2}, "mean_basin_volumes_Å3": {"Pd": 15.7, "Pt": 16.9, "Ga": 11.1}}, "ground_state": {"method": "r²SCAN", "program": "our DFT code", "energy_above_hull_meV_per_atom": 38, "magnetic_order": "none"}, "run_times": {"this_property": ["Our DFT code, r²SCAN single point with Bader charges (9 atoms, 648 k-points): 42 s on 4 vCPUs (AMD EPYC)."]}}